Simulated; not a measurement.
{"title": "First ligand exchange, on hydroxylated monoclinic ZrO₂(-111), with 4.5 bridging OH per nm²: AlMe₂(OiPr) monomer binds at O–H and loses Me as CH₄", "sort": "first ligand exchange", "process": "Steps of this sort occur in a precursor's half-cycle of atomic layer deposition. These molecules and this surface are one of many combinations that were calculated for comparison, and need not be a working process.", "equation": "O–H* + AlMe₂(OiPr) → O–AlMe(OiPr)* + CH₄", "notation": "A star marks what is bound to the surface. Me is methyl and OiPr is isopropoxo. AlMe₂(OiPr) arrives as a monomer. Such compounds can form dimers or chains, and the energies leave out what it takes to part those.", "surface": "hydroxylated monoclinic ZrO₂(-111), with 4.5 bridging OH per nm²", "molecules": ["AlMe₂(OiPr), isopropoxodimethylaluminium (DMAI)", "CH₄, methane"], "series": [{"series": "on several surfaces: AlMe₂(OiPr) monomer binds at X–H and loses Me as CH₄", "what_changes": "the surface", "here": "hydroxylated monoclinic ZrO₂(-111), with 4.5 bridging OH per nm²"}, {"series": "on hydroxylated monoclinic ZrO₂(-111), with 4.5 bridging OH per nm²: a precursor of Al binds at O–H and loses Me as CH₄", "what_changes": "the rest of the precursor", "here": "AlMe₂(OiPr) monomer"}], "method": {"slab": "The slab was cut from the bulk crystal, with 3 trilayers, of which the lowest is held. Water was split on it, at places that were sought with the learned potential PET-MAD and ranked in r²SCAN+rVV10. Its back has the same ending, which is held too. The cell has r²SCAN+rVV10's own lattice constants. Every OH bridges two Zr, whereas half of those on the like face of HfO₂ are terminal, so the two differ in their sites as well as their cation. For this record DFT relaxed all but the 45 held atoms of the slab's 126 (Zr₃₆H₁₂O₇₈), in a periodic cell of 11.97 by 12.18 Å at 114° (1.33 nm²) that is 27.5 Å high. Any DFT that went into making the slab beforehand, as for its lattice constants, was done in our DFT code, another plane-wave PAW code.", "dft": "Plane-wave PAW DFT in VASP 6.6.1, with a cutoff of 500 eV, the Γ point alone, Gaussian smearing of 0.01 eV and a dipole correction. Each gas is one molecule in a box, at the same cutoff. The PAW datasets are VASP's Al, C_GW_new, H_GW, O_GW_new and Zr_sv_GW, whose projectors are applied in real space on slabs. Structures were converged on r²SCAN+rVV10's own forces, to 0.03 eV/Å unless a doubt says otherwise, by our optimiser, in which a learned potential only chooses the next point. Each energy is then a single point from a fresh start, with its total moment held at a whole number. Where a closed shell on a slab had orbitals that polarise easily, or a narrow gap, a start with opposed moments was tried too, and a triplet if that won, if the gap was narrow or, in r²SCAN+rVV10, if one atom had filled and empty levels close together. A molecule with a small gap was tried at other total moments. Other methods began from r²SCAN+rVV10's moments, and on a slab kept an open shell's total. The lowest state is given, and that search can miss a lower one. The values in HSE06-D3(BJ), rev-vdW-DF2 and RPBE are such single points on r²SCAN+rVV10's structures, and not those methods' own minima or saddles. RPBE has no dispersion term, so can put a state that dispersion binds, as it does a large adsorbed molecule, far too high. Short launches in RPBE start each run, seed its spins, and print the charges of r²SCAN+rVV10's orbitals, which they then hold still. Their energies and forces, of which VASP can warn, aren't used.", "search": "Paths were searched with the potential PET-MAD (PET-MAD-S 1.6, learned from r²SCAN without spin), with D3(BJ) added. From 22 choices of reacting atoms it relaxed 224 poses with the bonds half made, tried to climb from 32 of them to saddles, and drove the bonds from 20 other starts, and found 51 paths, repeats included. The choices were of these sorts: at an OH bonded to two Zr, with that group's own hydrogen; at an O atom bonded to three Zr, with the proton of a neighbour, an OH bonded to two Zr; at an OH bonded to two Zr, with that group's own hydrogen, from a start that also touches an O atom bonded to three Zr. A second learned potential made 192 further searches for saddles and relaxed 200 poses of the adsorbed gas. The path that is given began as the second potential's proposal. 8 of the lowest paths were then tried in DFT. The record gives one that runs downhill from the gas if there is one, and otherwise the lowest, preferring those without side reactions. Each saddle has a negative curvature in DFT, and was followed down on both sides. A lower path, or another reaction altogether, may exist. Any barrier between the gas and the path's start wasn't searched for in DFT.", "zero_point_terms": "They are harmonic, from the vibrations of 14 atoms at and around the reacting bonds, with all the others held. Each is for r²SCAN+rVV10's own states, and needn't suit a method whose value is between others. None is given for a value whose free molecule isn't wholly among those atoms. DFT's are from central differences of 0.03 Å, which soften the turning of an X–H, so that a free H₂'s or HF's reads up to about 200i cm⁻¹. "}, "known_errors": ["This sort of step missed our check against measurements. Against 4 measured apparent activation energies, of silanes with silica's OH and of water with Al–CH₃, with zero-point terms added, r²SCAN+rVV10 was off by 0.27 eV on average (31% of their mean size), and too low in 2. On the same structures the error was 0.26 eV (30%) in HSE06-D3(BJ), 0.28 eV (33%) in rev-vdW-DF2, 0.48 eV (56%) in RPBE. Of 5 differences over 0.3 eV between those cases, r²SCAN+rVV10 had the right sign in 3, and was off by 0.45 eV (55%) on average. One reference was measured in supercritical CO₂, and one is our slope through two measured rates. No barrier of a metal precursor, or on a nitride, was checked. As a rough test of energies, one molecule's ligand exchanges in r²SCAN+rVV10 released this share of a whole cycle's measured heat, which includes the film's condensation: 72% for Al₂O₃. These checks, and any counts of repeated searches, are from calculations in our DFT code, another code. On our DFT code's structures for 81 cases, VASP's barriers and energies differed from that code's by a mean 0.016 eV in r²SCAN+rVV10 (1.4% of their mean size), by 0.009 eV or less in HSE06-D3(BJ) and RPBE (under 1%), and by 0.031 eV in rev-vdW-DF2 (3%). In the 38 quickest of 64 cases that were repeated whole, r²SCAN+rVV10's values differed by a median 0.013 eV (1%). But three of those searches ended with another path or site, and had values up to fourfold, or 1.5 eV, apart.", "In 97 random steps of this kind, searched with one potential, a second search with twice the tries found a path more than 0.1 eV lower, or one with no barrier, in 16, where barriers averaged 0.9 eV. Three slower ones hadn't ended, and neither search can find a mechanism that wasn't among its routes.", "In our DFT code, a finer k-mesh moved barriers and reaction energies by under 0.01 eV on average (under 1%), and by 0.17 eV at most.", "Energies are electronic ones, extrapolated to no smearing, with no zero-point, thermal or entropy terms and no spin–orbit coupling. They hold for this slab and coverage, and the slab's size wasn't varied for this case."], "reacting_bonds": {"site_and_mechanism": "at an OH bonded to two Zr, with that group's own hydrogen", "bonds_to_form": ["H126–C132", "Al127–O118"], "bonds_to_break": ["O118–H126", "Al127–C132"]}, "outcome": "One saddle was found on the path.", "values": [{"quantity": "barrier", "definition": "The energy of the saddle less that of the path's start.", "eV": {"r²SCAN+rVV10": 0.65, "HSE06-D3(BJ)": 0.69, "rev-vdW-DF2": 0.61, "RPBE": 0.57}, "agreement": "The slab's 3 methods with dispersion span 0.08 eV, or 12% of r²SCAN+rVV10's value.", "zero_point_term_to_add_eV": {"r²SCAN+rVV10": -0.12}}, {"quantity": "saddle's energy from the gas", "definition": "The energy of the saddle less that of the reactants apart. It's negative where the saddle lies below the gas's level.", "eV": {"r²SCAN+rVV10": -2.56, "HSE06-D3(BJ)": -2.71, "rev-vdW-DF2": -2.14, "RPBE": -0.4}, "agreement": "The slab's 3 methods with dispersion agree on the sign, and span 0.57 eV, or 22% of r²SCAN+rVV10's value. RPBE, without dispersion, has the same sign as r²SCAN+rVV10."}, {"quantity": "reverse barrier", "definition": "The energy of the saddle less that of the path's end.", "eV": {"r²SCAN+rVV10": 1.64, "HSE06-D3(BJ)": 1.68, "rev-vdW-DF2": 1.67, "RPBE": 2.11}, "agreement": "The slab's 3 methods with dispersion span 0.04 eV, or 2% of r²SCAN+rVV10's value.", "zero_point_term_to_add_eV": {"r²SCAN+rVV10": -0.09}}, {"quantity": "adsorption energy", "definition": "The energy of the path's start less that of the reactants apart. It's negative where the gas binds. The value includes a change of the surface's own, in which Zr105–O118 parted. Only places near the reacting sites were searched.", "eV": {"r²SCAN+rVV10": -3.21, "HSE06-D3(BJ)": -3.4, "rev-vdW-DF2": -2.75, "RPBE": -0.97}, "agreement": "The slab's 3 methods with dispersion agree on the sign, and span 0.65 eV, or 20% of r²SCAN+rVV10's value. RPBE, without dispersion, has the same sign as r²SCAN+rVV10."}, {"quantity": "reaction energy", "definition": "The energy of the products apart less that of the reactants apart. It's negative where the step releases energy. The surface after was relaxed from this path's end, and may not be in its lowest form.", "eV": {"r²SCAN+rVV10": -4.06, "HSE06-D3(BJ)": -4.24, "rev-vdW-DF2": -3.69, "RPBE": -2.61}, "agreement": "The slab's 3 methods with dispersion agree on the sign, and span 0.55 eV, or 14% of r²SCAN+rVV10's value. RPBE, without dispersion, has the same sign as r²SCAN+rVV10."}, {"quantity": "reaction energy to the lowest product found", "definition": "The same equation's energy, to the lowest product of a separate search over sites and conformers, which a learned potential proposed and DFT relaxed. No path to that product was calculated. This case's series take this value. Its route or site, before it relaxed: at an OH bonded to two Zr, with that group's own hydrogen. In it O118 is bonded to Al127 and Zr98; Al127 is bonded to O118, O139, O108 and C132.", "eV": {"r²SCAN+rVV10": -4.13, "HSE06-D3(BJ)": -4.32, "rev-vdW-DF2": -3.77, "RPBE": -2.73}, "agreement": "The slab's 3 methods with dispersion agree on the sign, and span 0.55 eV, or 13% of r²SCAN+rVV10's value. RPBE, without dispersion, has the same sign as r²SCAN+rVV10."}, {"quantity": "reaction energy before anything leaves", "definition": "The energy of the path's end less that of the reactants apart.", "eV": {"r²SCAN+rVV10": -4.19, "HSE06-D3(BJ)": -4.39, "rev-vdW-DF2": -3.81, "RPBE": -2.51}, "agreement": "The slab's 3 methods with dispersion agree on the sign, and span 0.58 eV, or 14% of r²SCAN+rVV10's value. RPBE, without dispersion, has the same sign as r²SCAN+rVV10."}, {"quantity": "desorption energy of what leaves", "definition": "The energy of the products apart less that of the path's end. It includes the surface's relaxation afterwards, and no barrier to it was searched for.", "eV": {"r²SCAN+rVV10": 0.13, "HSE06-D3(BJ)": 0.15, "rev-vdW-DF2": 0.11, "RPBE": -0.09}, "agreement": "The slab's 3 methods with dispersion agree on the sign, and span 0.04 eV, or 31% of r²SCAN+rVV10's value. RPBE, without dispersion, has the opposite sign to r²SCAN+rVV10.", "zero_point_term_to_add_eV": {"r²SCAN+rVV10": -0.03}}], "rate_constants": {"about": "log₁₀ of rates in s⁻¹ over one saddle at one site, by harmonic transition-state theory. Each takes its method's energies, and r²SCAN+rVV10's quantum vibrations of the atoms that the zero-point terms cover, with those under 50 cm⁻¹ raised to that. The spread is that of the methods with dispersion. It isn't the whole error, since tunnelling, other paths, anharmonic motion and the other atoms' entropy are left out. None is given where a barrier is too low for the theory, or from a molecule that the method binds by under 3kT. They haven't been checked against measurements, and aren't rates of growth or etching.", "tables": [{"of": "From the path's start over the saddle. The molecule can desorb instead, so this doesn't rank gases by how readily they react.", "rates": [{"celsius": 100, "log10_per_second": {"r²SCAN+rVV10": 5.7, "HSE06-D3(BJ)": 5.2, "rev-vdW-DF2": 6.3, "RPBE": 6.9}, "spread_in_decades": 1.1}, {"celsius": 200, "log10_per_second": {"r²SCAN+rVV10": 7.3, "HSE06-D3(BJ)": 6.9, "rev-vdW-DF2": 7.7, "RPBE": 8.2}, "spread_in_decades": 0.8}, {"celsius": 300, "log10_per_second": {"r²SCAN+rVV10": 8.3, "HSE06-D3(BJ)": 8.0, "rev-vdW-DF2": 8.7, "RPBE": 9.1}, "spread_in_decades": 0.7}, {"celsius": 400, "log10_per_second": {"r²SCAN+rVV10": 9.1, "HSE06-D3(BJ)": 8.8, "rev-vdW-DF2": 9.4, "RPBE": 9.7}, "spread_in_decades": 0.6}]}, {"of": "Backwards from the path's end over the saddle. The molecule can desorb instead, so this doesn't rank gases by how readily they react.", "rates": [{"celsius": 100, "log10_per_second": {"r²SCAN+rVV10": -10.6, "HSE06-D3(BJ)": -11.3, "rev-vdW-DF2": null, "RPBE": null}}, {"celsius": 200, "log10_per_second": {"r²SCAN+rVV10": null, "HSE06-D3(BJ)": -6.8, "rev-vdW-DF2": null, "RPBE": null}}]}]}, "notes": ["HSE06-D3(BJ)'s exact exchange is on VASP's coarser grid (PRECFOCK = Fast). "], "states": {"about": "All of these are r²SCAN+rVV10's, unless a key names another method. An atom's number is its place in the cell, and a bonded neighbour is any atom within about 1.3 times the sum of the covalent radii, which at a saddle can be a mere contact. Energies count from the surface before the step, with any arriving gas far away. An imaginary wavenumber is from DFT's curvature along a direction that the optimiser's model gave, so its size is roughly a lower limit. Stiff vibrations are the harmonic ones above 1300 cm⁻¹, of the atoms around the reacting bonds alone. A slab's gap and edges are those of the whole thin slab at its k-points, surface states and underside included, so they aren't the material's own. Where a molecule has no bound empty level, its LUMO is a state of its box. The dipole is the whole cell's, and is positive where its positive end is on top. Bader's charges are from VASP's smooth valence density, in basins that critic2 found, and in tests lay up to 0.23 e from those of our DFT code (about 6% of Si's, and 10% of H's). ", "in_order": [{"state": "the surface before the step", "is": "a minimum", "lengths_Å": {"O118–H126": 0.97}, "stiff_vibrations_per_cm": [3744], "bonded_neighbours_Å": {"O118": "H126 0.97, Zr98 2.19, Zr105 2.36", "H126": "O118 0.97"}, "bader_charges_e": {"O118": -1.33, "H126": 0.62}, "gap_eV": {"r²SCAN+rVV10": 4.43, "HSE06-D3(BJ)": 5.54}, "band_edges_from_the_vacuum_eV": {"r²SCAN+rVV10": {"highest_filled": -6.53, "lowest_empty": -2.1}, "HSE06-D3(BJ)": {"highest_filled": -7.23, "lowest_empty": -1.68}}, "dipole_e_Å": 0.0}, {"state": "the arriving gas", "is": "a molecule of AlC₅H₁₃O", "lengths_Å": {"Al127–C132": 1.95}, "bonded_neighbours_Å": {"Al127": "O139 1.70, C128 1.94, C132 1.95", "C132": "H133 1.09, H134 1.10, H135 1.10, Al127 1.95"}, "bader_charges_e": {"Al127": 2.29, "C132": -0.67}, "homo_lumo_gap_eV": {"r²SCAN+rVV10": 5.95, "HSE06-D3(BJ)": 6.39}}, {"state": "the path's start", "is": "a minimum", "energy_eV": -3.21, "lengths_Å": {"H126–C132": 2.71, "Al127–O118": 1.87, "O118–H126": 0.96, "Al127–C132": 2.01}, "bonded_neighbours_Å": {"O118": "H126 0.96, Al127 1.87, Zr98 2.17", "H126": "O118 0.96", "Al127": "O118 1.87, O139 1.87, O108 1.98, C132 2.01, C128 2.05", "C132": "H135 1.10, H134 1.10, H133 1.10, Al127 2.01"}, "bader_charges_e": {"O118": -1.41, "H126": 0.63, "Al127": 2.42, "C132": -0.54, "sum over the atoms from the gas": 0.13}, "gap_eV": {"r²SCAN+rVV10": 3.3, "HSE06-D3(BJ)": 4.28}, "dipole_e_Å": -0.17, "other_bonds_since_the_reactants": "Zr102–C128, Zr102–H130, Zr105–O139 and O108–Al127 formed, and Zr105–O118 parted"}, {"state": "the saddle", "is": "a saddle", "energy_eV": -2.56, "lengths_Å": {"H126–C132": 1.52, "Al127–O118": 1.85, "O118–H126": 1.14, "Al127–C132": 2.25}, "angles_deg": {"O118–H126–C132": 156, "Al127–C132–H126": 54, "H126–O118–Al127": 71, "C132–Al127–O118": 78}, "imaginary_wavenumber_per_cm": 973, "bonded_neighbours_Å": {"O118": "H126 1.14, Al127 1.85, Zr98 2.08", "H126": "O118 1.14, Al127 1.83", "Al127": "O139 1.83, O118 1.85, O108 1.89, H126 1.83, C128 2.00, C132 2.25", "C132": "H134 1.10, H133 1.10, H135 1.10, Al127 2.25"}, "bader_charges_e": {"O118": -1.43, "H126": 0.52, "Al127": 2.42, "C132": -0.51}, "gap_eV": {"r²SCAN+rVV10": 3.61, "HSE06-D3(BJ)": 4.55}, "dipole_e_Å": -0.06, "other_bonds_since_the_reactants": "Zr105–O139 and O108–Al127 formed, and Zr105–O118 parted"}, {"state": "the path's end", "is": "a minimum", "energy_eV": -4.19, "lengths_Å": {"H126–C132": 1.09, "Al127–O118": 1.74, "O118–H126": 2.51, "Al127–C132": 3.73}, "bonded_neighbours_Å": {"O118": "Al127 1.74, Zr98 1.98", "H126": "C132 1.09", "Al127": "O118 1.74, O139 1.80, O108 1.80, C128 1.95", "C132": "H133 1.09, H134 1.09, H126 1.09, H135 1.09"}, "bader_charges_e": {"O118": -1.43, "H126": 0.04, "Al127": 2.4, "C132": 0.01}, "gap_eV": {"r²SCAN+rVV10": 4.37, "HSE06-D3(BJ)": 5.49}, "dipole_e_Å": 0.02, "other_bonds_since_the_reactants": "Zr105–O139 and O108–Al127 formed, and Zr105–O118 parted"}, {"state": "the surface after the step", "is": "a minimum", "lengths_Å": {"Al127–O118": 1.74}, "stiff_vibrations_per_cm": [1426, 1436, 2978, 3048, 3088], "bonded_neighbours_Å": {"O118": "Al127 1.74, Zr98 1.98", "Al127": "O118 1.74, O139 1.80, O108 1.80, C128 1.95"}, "bader_charges_e": {"O118": -1.43, "Al127": 2.4}, "gap_eV": {"r²SCAN+rVV10": 4.38, "HSE06-D3(BJ)": 5.49}, "band_edges_from_the_vacuum_eV": {"r²SCAN+rVV10": {"highest_filled": -6.43, "lowest_empty": -2.06}, "HSE06-D3(BJ)": {"highest_filled": -7.16, "lowest_empty": -1.67}}, "dipole_e_Å": 0.03, "other_bonds_since_the_reactants": "Zr105–O139 and O108–Al127 formed, and Zr105–O118 parted"}, {"state": "the leaving gas", "is": "a molecule of CH₄", "lengths_Å": {"H126–C132": 1.09}, "bonded_neighbours_Å": {"H126": "C132 1.09", "C132": "H126 1.09, H134 1.09, H133 1.09, H135 1.09"}, "bader_charges_e": {"H126": 0.0, "C132": 0.06}, "homo_lumo_gap_eV": {"r²SCAN+rVV10": 9.68, "HSE06-D3(BJ)": 10.15}}]}, "structures": {"about": "Positions in Å of the reacting groups and the atoms that hold them, with the vacuum along +z. The slab is periodic in its plane, so two bonded atoms may be printed a cell apart. The minima and saddles are r²SCAN+rVV10's.", "the path's start": "Zr98 -3.64 9.43 14.30; Zr102 -1.07 6.99 14.49; Zr105 -0.57 11.04 14.83; O108 -1.59 9.05 15.05; O118 -3.61 8.90 16.40; H126 -4.30 9.05 17.05; Al127 -1.84 8.93 17.01; C128 -0.62 7.28 17.15; H129 0.12 7.82 17.76; H130 0.03 6.63 16.54; H131 -1.11 6.58 17.84; C132 -2.39 8.82 18.95; H133 -2.94 7.88 19.09; H134 -3.05 9.62 19.31; H135 -1.56 8.77 19.66; C136 -2.49 12.32 18.15; C137 -1.19 11.55 18.06; C138 0.02 12.47 18.06; O139 -1.19 10.68 16.90; H140 -3.34 11.63 18.09; H141 -2.57 13.05 17.34; H142 -2.55 12.85 19.10; H143 -1.12 10.89 18.93; H144 0.95 11.90 18.01; H145 -0.01 13.16 17.22; H146 0.03 13.05 18.98", "the saddle": "Zr98 -3.66 9.42 14.35; Zr102 -1.05 6.96 14.43; Zr105 -0.56 11.04 14.82; O108 -1.50 9.01 15.02; O118 -3.65 8.87 16.36; H126 -3.60 8.95 17.50; Al127 -1.88 8.93 16.87; C128 -0.75 7.35 17.35; H129 -0.07 7.76 18.11; H130 -0.06 6.82 16.68; H131 -1.34 6.58 17.86; C132 -2.93 8.91 18.86; H133 -3.42 7.98 19.16; H134 -3.47 9.74 19.33; H135 -1.95 8.87 19.35; C136 -2.50 12.35 18.13; C137 -1.25 11.50 18.08; C138 0.02 12.34 18.12; O139 -1.25 10.65 16.91; H140 -3.39 11.72 18.00; H141 -2.50 13.11 17.34; H142 -2.58 12.86 19.09; H143 -1.24 10.84 18.95; H144 0.91 11.71 18.16; H145 0.10 12.99 17.25; H146 0.02 12.97 19.02", "the path's end": "Zr98 -3.69 9.41 14.43; Zr102 -1.04 6.94 14.37; Zr105 -0.54 11.05 14.82; O108 -1.40 8.93 15.06; O118 -3.62 9.06 16.38; H126 -4.21 9.22 18.81; Al127 -1.93 9.01 16.78; C128 -1.17 7.63 17.94; H129 -0.50 8.06 18.70; H130 -0.56 6.90 17.39; H131 -1.94 7.06 18.47; C132 -4.00 9.17 19.88; H133 -4.48 8.29 20.30; H134 -4.37 10.07 20.38; H135 -2.92 9.09 20.03; C136 -2.66 12.23 18.17; C137 -1.35 11.47 18.11; C138 -0.14 12.37 18.22; O139 -1.28 10.69 16.90; H140 -3.50 11.55 18.01; H141 -2.68 13.01 17.41; H142 -2.78 12.70 19.15; H143 -1.32 10.75 18.95; H144 0.79 11.79 18.22; H145 -0.11 13.08 17.39; H146 -0.18 12.94 19.16"}, "run_times": ["search for the step's paths with the learned potential PET-MAD and D3(BJ) (146 atoms): 5,265 s on 16 vCPUs (AMD EPYC).", "first guesses at the step's saddles with the learned potential PET-MAD and D3(BJ) (146 atoms): 555 s on 16 vCPUs (AMD EPYC).", "searches for saddles and their ends with a learned potential, and not DFT, 3 runs (146 atoms): 36 to 178 s each on one shared H100.", "turning groups about their bonds, with no energies: 3 s on 4 vCPUs (AMD EPYC).", "relaxations with a learned potential, and not DFT, 2 runs (141 to 146 atoms): 49 to 53 s each on one shared H100.", "checks of the proposed structures with the learned potential PET-MAD and D3(BJ), 2 runs (146 atoms): 57 to 419 s each on 8 vCPUs (Intel Xeon).", "r²SCAN+rVV10 relaxation in VASP, with the learned potential PET-MAD choosing the steps (126 atoms): 904 s on 16 vCPUs (Intel Xeon).", "r²SCAN+rVV10 single point in VASP, after a rough start in RPBE, 14 runs (126 to 146 atoms): 319 to 694 s each on 32 vCPUs (AMD EPYC, Intel Xeon).", "r²SCAN+rVV10 relaxation of a molecule in VASP, with the learned potential PET-MAD choosing the steps, 3 runs (5 to 20 atoms): 78 to 2,907 s each on 8 vCPUs (AMD EPYC).", "r²SCAN+rVV10 single point of a molecule in VASP, after a rough start in RPBE, 3 runs (5 to 20 atoms): 110 to 180 s each on 8 vCPUs (AMD EPYC).", "r²SCAN+rVV10 search for saddles and their ends in VASP, with the learned potential PET-MAD choosing the steps (146 atoms): 16,008 s on 32 vCPUs (AMD EPYC).", "r²SCAN+rVV10 relaxation in VASP, with the learned potential PET-MAD choosing the steps, 10 runs (126 to 146 atoms): 635 to 1,516 s each on 32 vCPUs (AMD EPYC, Intel Xeon).", "search for the lowest product with the learned potential PET-MAD and D3(BJ) (146 atoms): 1,100 s on 16 vCPUs (AMD EPYC).", "rev-vdW-DF2 single point in VASP, after a rough start in RPBE, 6 runs (126 to 146 atoms): 312 to 1,588 s each on 16 vCPUs (AMD EPYC).", "RPBE single point in VASP, after a rough start in RPBE, 6 runs (126 to 146 atoms): 269 to 738 s each on 16 vCPUs (AMD EPYC, Intel Xeon).", "HSE06-D3(BJ) single point in VASP, after a rough start in RPBE, 6 runs (126 to 146 atoms): 1,163 to 1,967 s each on 32 vCPUs (AMD EPYC, Intel Xeon).", "rev-vdW-DF2 single point of a molecule in VASP, after a rough start in RPBE, 2 runs (5 to 20 atoms): 50 to 233 s each on 8 vCPUs (Intel Xeon).", "RPBE single point of a molecule in VASP, after a rough start in RPBE, 2 runs (5 to 20 atoms): 20 to 55 s each on 8 vCPUs (AMD EPYC, Intel Xeon).", "HSE06-D3(BJ) single point of a molecule in VASP, after a rough start in RPBE, 2 runs (5 to 20 atoms): 36 to 199 s each on 8 vCPUs (Intel Xeon).", "r²SCAN+rVV10 force constants by finite differences in VASP, 5 runs (126 to 146 atoms): 4,076 to 23,413 s each on 32 vCPUs (AMD EPYC, Intel Xeon).", "r²SCAN+rVV10 force constants by finite differences in VASP, 2 runs (5 to 20 atoms): 501 to 3,927 s each on 8 vCPUs (AMD EPYC)."]}